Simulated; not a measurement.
{"formula": "Na2CuV2O4F6·2H2O", "space_group": "P2_1/c", "property": "surface energy and band edges", "of": {"face": "(0 0 1)", "termination": "H, with H at 0.41 Å and O at 0.53 Å beneath it as cut"}, "method": {"name": "r²SCAN on a slab, with HSE06 for the band edges that are marked so", "program": "dft", "known_error": "Magnets with a gap are untested, and on ten faces of other crystals ionisation energies were on average 0.8 eV too low in r²SCAN and 0.4 eV off in HSE06, and up to 1.7 and 1.1 too low."}, "notes": ["The slab was started in the crystal's magnetic order, and no other was tried at the face.", "The moments are sizes, for each element's outermost atoms, however deep those lie. Each is within a sphere whose radius is about 0.4 of its atom's shortest bond, so a change in that bond at the face changes the value by that alone.", "The cut parts a slightly buckled plane of atoms, and a face that ends in the whole plane can have very different values.", "The cut breaks 9.4 Na–F (2.26 to 2.49 Å) bonds per nm², besides 4.7 H···O (2.00 Å) hydrogen bonds, for the two new faces together.", "The slab's atoms weren't shaken in DFT, so any distortion that orders the orbitals at the face may have been missed. In our tests with a U on six faces whose ions have a choice of orbitals, shaking lowered two surface energies, by 12 and 23%.", "The slab is bare and stoichiometric. A learned potential (PET-OMat) chose its cut and starting positions, from which r²SCAN relaxed it, with its middle held. A reconstruction may have been missed.", "The remaining notes are on the crystal's structure and ground state.", "r²SCAN can choose the wrong magnetic order, or give one to a crystal that really has none."], "caution": "The crystal's structure or ground state is in some doubt; see the notes after the results.", "values": {"surface_energy_J_per_m2": 0.27, "ionisation_energy_eV": 5.8, "electron_affinity_eV": 4.51, "ionisation_energy_hse06_eV": 7.43, "electron_affinity_hse06_eV": 3.43, "gap_at_face_eV": 1.29, "tensile_surface_stress_averaged_over_directions_N_per_m": 0.0, "outer_atoms_move_out_from_slab_middle_A": {"H": -0.35}, "moment_within_spheres_of_topmost_atoms_μB": {"Cu": 0.7}, "their_moment_within_spheres_in_the_crystal_μB": {"Cu": 0.71}}, "structure": {"cell": {"a": 8.105, "b": 5.248, "c": 10.224, "beta": 88.71}, "sites": [["Na", "4e", 0.4498, 0.0427, 0.836], ["Cu", "2a", 0, 0, 0], ["V", "4e", 0.2881, 0.5478, 0.995], ["O", "4e", 0.0413, 0.5845, 0.6909], ["O", "4e", 0.1379, 0.1355, 0.5362], ["O", "4e", 0.2021, 0.6729, 0.4516], ["H", "4e", -0.0143, 0.567, 0.2575], ["H", "4e", 0.1594, 0.6116, 0.7026], ["F", "4e", 0.3285, 0.0739, 0.3259], ["F", "4e", 0.3351, 0.6617, 0.1654], ["F", "4e", 0.4676, 0.2181, 0.5385]], "relaxed_in": "r²SCAN", "starting_structure": "a calculated one from the Materials Project", "slab": {"atoms": 84, "thickness_A": 20.4, "surface_cell": {"a": 5.25, "b": 8.11, "gamma": 90.0}}}, "ground_state": {"method": "r²SCAN", "program": "dft", "energy_above_hull_meV_per_atom": 0, "magnetic_order": "ferromagnetic", "kind_of_order_is_decided_in_this_method": false}, "notes_on_the_results": {"notes": ["The remaining notes are on the crystal's structure and ground state.", "The magnetic order is undecided, since the lowest states are too close to rank with confidence.", "Without a U, the gap in r²SCAN of a compound with moments on an open d shell can be several times too narrow."]}, "run_times": {"this_property": ["The learned potential PET-OMat, first guess at the structure, which DFT may not use (42 atoms): 9 s on 4 vCPUs (Intel Xeon).", "The learned potential PET-OMat, screening and relaxations of candidate slabs, 5 runs: from 10 s (at most 96 atoms) to 26 min (at most 200 atoms, 8 faces) on 16 vCPUs (AMD EPYC), summing to 49 min.", "r²SCAN relaxation in a fixed cell, 6 runs (spin-polarised, cell with vacuum): from 61 s (42 atoms, 8 k-points, 9 steps) to 8.4 min (252 atoms, 4 k-points, 14 steps) on 16 vCPUs, summing to 21 min.", "r²SCAN single point, 12 runs (spin-polarised): from 11 s (42 atoms, 24 k-points) to 6.7 min (168 atoms, 9 k-points, cell with vacuum) on 16 vCPUs, summing to 18 min.", "r²SCAN single point with band energies, 4 runs (spin-polarised): from 25 s (42 atoms, 18 k-points, bands at 1 k-point) to 9.1 min (252 atoms, 9 k-points, bands at 14 k-points, cell with vacuum) on 16 vCPUs, summing to 15 min.", "HSE06 single point with band energies (42 atoms, 18 k-points, bands at 3 k-points, spin-polarised): 79 s on 16 vCPUs (AMD EPYC).", "HSE06 single point, 3 runs (spin-polarised, cell with vacuum): from 77 s (42 atoms, 6 k-points) to 28 min (168 atoms, 4 k-points) on 16 vCPUs (AMD EPYC), summing to 32 min.", "Together these used 36 vCPU-hours.", "These runs were for 3 cuts of its faces together."]}}